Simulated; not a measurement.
{"formula": "Hf4MnIn", "space_group": "C2/c", "property": "Bader charges", "method": {"name": "r²SCAN, with Bader's analysis of the density", "program": "our DFT code", "known_error": "In our tests on over 100 crystals, our DFT code's and VASP's mean charges of an element differed by 0.01 e in the median, and by about 0.3 e at most, in perchlorates, where our DFT code's match a calculation with all the electrons."}, "notes": ["Sites are numbered by element in the order of the structure's list, and are given only where an element's atoms differ by 0.05 e or more.", "A Bader charge is not an oxidation state: in a salt it's usually smaller, and in an alloy it also counts how the atoms share the space.", "Our own script averages the atoms' charges, and gives any maximum of the density on a bond between two like atoms of a non-metal or metalloid to those atoms.", "Electrons between the atoms, as in an electride, count as an atom's unless the density has a maximum there.", "The values leave out spin–orbit coupling.", "The remaining notes are on the crystal's structure and ground state.", "r²SCAN can give a metal moments that are too large, or that the real one lacks, and can choose the wrong order."], "structure": {"cell": {"a": 8.059, "b": 12.248, "c": 5.439, "beta": 109.81}, "sites": [["Hf", "8f", 0.1087, 0.1763, 0.0606], ["Hf", "8f", 0.2217, 0.418, 0.3578], ["Mn", "4e", 0, 1.0003, 0.25], ["In", "4e", 0, 0.6196, 0.25]], "relaxed_in": "r²SCAN", "starting_structure": "a calculated one from the Alexandria database"}, "values": {"mean_charges_e": {"Hf": 0.83, "Mn": -1.8, "In": -1.5}, "charges_of_unlike_sites_e": {"Hf1": 0.77, "Hf2": 0.89}, "mean_basin_volumes_Å3": {"Hf": 19.5, "Mn": 19.6, "In": 28.7}}, "ground_state": {"method": "r²SCAN", "program": "our DFT code", "energy_above_hull_meV_per_atom": 115, "magnetic_order": "antiferromagnetic"}, "run_times": {"this_property": ["Our DFT code, r²SCAN single point with Bader charges (24 atoms, 180 k-points, spin-polarised): 5.8 min on 16 vCPUs (Intel Xeon)."]}}